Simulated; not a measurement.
{"formula": "Na6Si2Se7", "space_group": "C2/c", "property": "refractive index and optical absorption", "method": {"name": "r²SCAN+rVV10 by independent particles, moved to HSE06's gap, without excitons, local fields, phonons or spin–orbit coupling", "program": "dft", "known_error": "In our tests on 54 crystals with direct gaps over 1.2 eV, it missed the refractive index measured below the gap by 3% on average, while Abbe numbers were about a quarter too high, and absorption near the edge was often only half the measured."}, "notes": ["The onsets share the error of HSE06's gap. In our tests on 150 semiconductors to which it gave 1 to 4 eV, HSE06 missed the measured gap by 0.3 eV on average, and was up to about 1 eV too narrow in ionic ones.", "The remaining notes are on the crystal's structure and ground state.", "The gap in r²SCAN+rVV10 is typically 20 to 30% too narrow, by our tests."], "structure": {"cell": {"a": 9.308, "b": 10.751, "c": 15.602, "beta": 104.85}, "sites": [["Na", "4a", 0, 0, 0], ["Na", "4e", 0, 0.0817, 0.25], ["Na", "8f", 0.1218, 0.3548, 0.5755], ["Na", "8f", 0.2271, 0.22, 0.86], ["Si", "8f", 0.1565, 0.42, 0.3613], ["Se", "4e", 0, 0.5375, 0.25], ["Se", "8f", 0.0519, 0.2444, 0.3953], ["Se", "8f", 0.1313, 0.1234, 0.6785], ["Se", "8f", 0.1945, 0.4348, 0.9709]], "relaxed_in": "r²SCAN+rVV10", "starting_structure": "a measured one from the Crystallography Open Database"}, "values": {"refractive_index_at_long_wavelengths": 2.13, "electronic_permittivity": 4.52, "refractive_index_at_589_nm": 2.23, "refractive_index_at_589_nm_by_polarisation": {"at 35° from a": 2.22, "along b": 2.23, "at 20° from c": 2.24}, "birefringence_at_long_wavelengths": 0.014, "birefringence_at_589_nm": 0.016, "abbe_number": 15, "onset_of_direct_absorption_at_1_per_μm_eV": 3.61, "onset_above_band_gap_eV": 0.29, "onset_of_direct_absorption_at_10_per_μm_eV": 4.02, "direct_absorption_at_589_nm_per_μm": 0, "efficiency_of_an_ideal_solar_cell_0.5_μm_thick_by_direct_absorption_percent": 1.0}, "ground_state": {"method": "r²SCAN+rVV10", "program": "dft", "energy_above_hull_meV_per_atom": 1, "magnetic_order": "none"}, "notes_on_the_results": {"notes": ["Every transition is moved up by 0.46 eV, which makes the least direct gap 3.35 eV, as in HSE06. The band gap in HSE06 is 3.32 eV, and without phonons nothing is absorbed between the two.", "The transition across r²SCAN+rVV10's least direct gap, at Γ, is weak: its Kane energy 2|p|²/m is 0.84 eV, as a mean over polarisations. The first transition at that point whose mean Kane energy is 1 eV or more lies 0.21 eV higher.", "Some polarisation reaches 1 per μm at 3.46 eV, and at 3.76 eV all of them do, a spread of 0.30 eV. The first polarisation lies nearly perpendicular to the bc plane and the last along b, 90° apart.", "Up to 10 eV, the mean ε₂, smoothed by 0.1 eV, has peaks of 6.4 at 5.5 eV, 6.9 at 6.8 eV and 6.8 at 8.0 eV."]}, "run_times": {"this_property": ["HSE06 single point with band energies (30 atoms, 18 k-points, bands at 5 k-points): 45 s on 32 vCPUs (AMD EPYC).", "r²SCAN+rVV10 single point with independent-particle optics (30 atoms, 24 k-points, 12-point k-mesh for the optics, 311 bands, k·p interpolation between the k-points): 54 s on 16 vCPUs (AMD EPYC).", "r²SCAN+rVV10 single point with independent-particle optics (30 atoms, 24 k-points, 1 k-point for the optics, 60 empty bands): 33 s on 16 vCPUs (AMD EPYC).", "Together these used 47 vCPU-minutes."]}}